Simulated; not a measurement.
{"defect": "B in place of Si", "place": "1.5 Å into the 4H-SiC from interface 2, the C face, (000-1), of 4H-SiC under SiO₂", "stack": "SiO₂ on the polar faces of 4H-SiC", "series": ["an impurity on one Si site of 4H-SiC (at atom Si28) in a stack of SiO₂ on the polar faces of 4H-SiC, by its element"], "model": "The clean cell has 282 atoms and is 11.1 × 11.1 Å in the plane. It repeats 15 Å of 4H-SiC and 11 Å of amorphous SiO₂, with no vacuum. In the plane the 4H-SiC has r²SCAN's lattice constant (a = 3.078 Å). The film is one small, fully bonded network of about 2.2 g/cm³, which stands in for the glass. Interface 1 has 11 Si–O bonds to the film, with one C adatom on three Si. Interface 2 has eight C–Si and three C–O bonds to the film. The cell is one of 48 networks that were annealed by switching bonds under a model of springs, with eight H atoms on chosen sorts of site. The learned potential PET-MAD relaxed the lowest, and r²SCAN chose among eight for a low energy, a clean gap, a small field in the channel and a usual density. The cell was aged until 47 anneals and pushes with PET-MAD proposed nothing that r²SCAN put 0.01 eV lower. r²SCAN then relaxed its atoms and its period. A real interface has many local structures, and this is only one.", "method": "Plane-wave PAW DFT in our DFT code, with waves that fade out about a cutoff of 510 eV and end at 561, the one k-point (¼, ¼, ¼) and 0.01 eV of Gaussian smearing. The meta-GGA r²SCAN and the screened hybrid HSE06 each relaxed all the atoms, at a fixed lattice. The learned potential PET-MAD, which knows no charge, relaxed 54 starts near this site and proposed 15 forms. Rough neutral single points, and then the relaxed states' orbitals, suggested which charges could be stable with the Fermi level between about -1.6 and 4.7 eV on HSE06's scale below. No charge past ±4 was tried, nor past ±2 in a cell that differs from the clean one only by an O atom or an added H. r²SCAN relaxed the likeliest forms, and some that were built by rule, with the charge +1, 0, −1, −2 or −3. In each charge that it held, it also relaxed any new form among the lowest two that another learned potential found from those forms and 32 or more distortions. That search had two rounds, whose starts and forms are counted together, repeats included. The second had more and other distortions, and handed up to twice as many forms to r²SCAN. HSE06 relaxed the lowest of them and further starts, with the charge +1, 0 or −1. Each charge's lowest state was then solved again, in every functional, with a free spin and a search for lower electronic states. A charge counts only if it stays at the defect. Its periodic images are removed by this study's own solution of Komsa and Pasquarello's model, with a Gaussian charge and a fitted dipole between layers of calculated permittivity, lined up at the far atoms. As a check, HSE06 relaxed each state again in a cell of twice the area, without that search. A layer's band edges are calculated apart, in the same functional on a k-mesh, and lined up by the potential at its inner atoms. They are the bulk material's, and lack a thin layer's confinement, though a monolayer's are those of the lone sheet. A crystal's have r²SCAN's shift from spin–orbit coupling, which nothing else has, and a glass's lie in the tails of its bands. No energy has vibrations or temperature.", "known_errors": "Against 10 measured levels of dangling bonds at Si and SiC under SiO₂, HSE06 was 0.58 eV off on average (28% of the gap). That failed our check, as it did no better between like cases than predicting no change. On Si its +1/0 levels were on average 0.31 eV too low (28%), and its 0/−1 levels 0.13 eV too high (12%). On SiC those of a C adatom over a second-layer C, which may not be the measured centre, were 2.01 eV too high (62%). On the hollow site, which was tried afterwards, its +1/0 level was 0.43 eV too low (13%), and its 0/−1 level 0.92 eV too high (28%). Against 46 measured levels of main-group defects in bulk crystals, placed in the middle of such stacks' channels, HSE06 gave a value for 43, and was 0.13 eV off on average (7% of the gap). That missed our marks, but beat predicting no change between like cases. Against 24 measured levels of transition metals placed likewise, HSE06 was 0.18 eV off on average (13% of the gap). That passed our check. Against 9 measured levels in insulators, which are less surely assigned, HSE06 gave a value for 7, and was 0.54 eV off on average (8% of the insulator's calculated gap), mostly too low. That missed our marks, but beat predicting no change between like cases. Against 36 measured valence offsets at insulators, HSE06 was 0.73 eV off on average (36% of their size), mostly too low. That missed our marks, but beat predicting no change between like cases. HSE06's isotropic hyperfine couplings were a median of 22% from 9 measured ones. That missed our marks, but beat predicting no change between like cases. This stack's HSE06 barrier for holes from 4H-SiC into amorphous SiO₂, at its (0001) face, is 0.64 eV (23%) under the median of 4 laboratories' measurements, which span 1.1 eV. This stack's HSE06 barrier for electrons from the valence edge of 4H-SiC into amorphous SiO₂, at its (0001) face, is 0.72 eV (12%) under one laboratory's measurement. A 4×4 k-mesh moved r²SCAN's formation energies of seven defects by up to 0.03 eV (about 1%) in a stack on Si that is 12 Å wide, and a Si vacancy's by 0.18 eV (about 5%) in one of 11 Å. The search for forms had one round unless the method says two, and it can miss a lower one, above all in a glass. After one round, a harder search put some charge over 0.1 eV lower in r²SCAN in 18 of 70 random defects, by 0.55 eV on average (19% of those formation energies) and up to 1.3. After two, a third round did so in 8 of 50 others, by 0.47 eV on average (23% of those formation energies) and up to 1.0. A state with fewer than two unpaired electrons had our DFT code's light search for lower electronic states, and its standard one lowered none of 180 such states. In 139 defects, VASP's r²SCAN levels on the same structures differed by 0.02 eV on average (0.8% of the first layer's HSE06 gap).", "conventions": "Edges, levels and orbitals count from each functional's own valence edge of 4H-SiC, where that layer comes nearest to the defect. A formation energy has the Fermi level there, and exchanges atoms with α-rhombohedral B and Si. A solid element has its r²SCAN structure, a dense k-mesh, and no spin unless it's Cr, Mn, Fe, Co or Ni. Atoms keep their numbers in the clean stack. The near atoms' places count from the defect's centre, with z across the layers. Each is at its periodic image nearest that, so a bond may cross the cell's edge. An IAO charge is an atom's charge in our DFT code's intrinsic atomic orbitals. A distortion includes any shift of whole layers against each other, which so small a cell can exaggerate.", "the_site_in_the_clean_stack_in_HSE06": {"atoms": [{"atom": "Si28", "bonds_angstrom": ["C 1.874", "C 1.875", "C 1.882", "C 1.907"], "bond_angles_degrees": [106.0, 107.9, 110.0, 110.2, 110.8, 112.0], "iao_charge": 1.06}]}, "band_edges_eV": {"HSE06": {"4H-SiC": {"valence": 0.0, "conduction": 3.13}, "amorphous SiO₂": {"valence": -2.37, "conduction": 5.1}}, "HISS": {"4H-SiC": {"valence": 0.0, "conduction": 3.67}, "amorphous SiO₂": {"valence": -2.68, "conduction": 5.86}}, "TASK": {"4H-SiC": {"valence": 0.0, "conduction": 2.96}, "amorphous SiO₂": {"valence": -2.13, "conduction": 6.37}}, "r²SCAN": {"4H-SiC": {"valence": 0.0, "conduction": 2.6}, "amorphous SiO₂": {"valence": -1.93, "conduction": 4.43}}, "G₀W₀ from HSE06, in the bulk crystal, on HSE06's scale, with no like correction to the defect's levels": {"known_error": "G₀W₀'s edges aren't shown to be better than the hybrids'. It has no vertex terms or vibrations, its gap of Si is 1.41 eV, or 26% over the 1.12 measured at room temperature, and a start from r²SCAN made seven crystals' gaps 6 to 15% narrower.", "4H-SiC": {"valence": -0.68, "conduction": 3.01}}}, "lowest held charges as the Fermi level rises through the gap of 4H-SiC": {"HSE06": ["+1", "0", "−1"], "HISS": ["+1", "0", "−1"], "TASK": ["+1", "0", "−1"], "r²SCAN": ["+1", "0", "−1"]}, "charge_transition_levels": [{"charges": "+1/0", "eV": {"HSE06": 0.71, "HISS": 0.85, "TASK": 0.44, "r²SCAN": 0.34}, "against 4H-SiC": {"in the gap": ["HSE06", "HISS", "TASK", "r²SCAN"]}, "in_HSE06": {"both_charges_can_be_the_lowest": true, "mass_weighted_distortion_angstrom_root_u": 1.7, "from the edges of 4H-SiC, eV": {"over_valence": 0.71, "under_conduction": 2.42}, "from the edges of amorphous SiO₂, eV": {"over_valence": 3.08, "under_conduction": 4.39}, "at the fixed atoms of charge +1": {"vertical_level_eV": 1.5, "relaxation_energy_eV": 0.78}, "at the fixed atoms of charge 0": {"vertical_level_eV": 0.06, "relaxation_energy_eV": 0.65}, "eV in a cell of twice the area": 0.71}}, {"charges": "0/−1", "eV": {"HSE06": 0.97, "HISS": 1.36, "TASK": 0.67, "r²SCAN": 0.64}, "against 4H-SiC": {"in the gap": ["HSE06", "HISS", "TASK", "r²SCAN"]}, "in_HSE06": {"both_charges_can_be_the_lowest": true, "mass_weighted_distortion_angstrom_root_u": 2.6, "note": "The two charges differ in their bonds, so the distortion and any relaxation energy include that rebonding, which may have a barrier.", "from the edges of 4H-SiC, eV": {"over_valence": 0.97, "under_conduction": 2.17}, "from the edges of amorphous SiO₂, eV": {"over_valence": 3.34, "under_conduction": 4.13}, "at the fixed atoms of charge 0": {"vertical_level_eV": 2.57, "relaxation_energy_eV": 1.6}, "at the fixed atoms of charge −1": {"vertical_level_eV": 0.24, "relaxation_energy_eV": 0.73}, "eV in a cell of twice the area": 0.95}}], "U = E(q+1) + E(q−1) − 2E(q), in eV, by q": {"0": {"HSE06": 0.26, "HISS": 0.52, "TASK": 0.23, "r²SCAN": 0.3}}, "charge_states": [{"charge": "+1", "formation_energy_eV": {"HSE06": 1.65, "HISS": 1.67, "r²SCAN": 1.88}, "in_HSE06": {"net_spin_moment_mu_B": 0, "atoms": [{"atom": "B283", "bonds_angstrom": {"C15": 1.616, "C43": 1.623, "C10": 1.624}, "bond_angles_degrees": [117.5, 120.1, 120.4], "iao_charge": 0.18}], "new_bonds_angstrom": {"C10–B283": 1.62, "C15–B283": 1.62, "C43–B283": 1.62}, "largest_move_of_a_host_atom_angstrom": {"within 5 Å": 0.43, "beyond": 0.22}, "localised_orbitals": [{"eV": 1.26, "spin": "both", "filling": 0.0, "share_on_the_near_atoms": 0.55, "largest_shares": {"C14": 0.42, "O271": 0.12, "C3": 0.08}}], "included_correction_for_periodic_images_eV": 0.11, "near_atoms_angstrom": {"B283": [-0.07, 0.06, 0.03], "C15": [0.6, 1.34, -0.7], "C43": [0.25, -0.23, 1.6], "C10": [-1.33, -0.65, -0.7], "C14": [1.89, -1.76, -0.82], "Si57": [-1.03, 1.01, 2.34], "Si26": [-2.73, 0.53, -0.14], "Si29": [-0.59, 2.75, -0.2], "Si204": [0.51, 1.42, -2.58], "Si30": [2.34, 1.89, -0.09], "Si196": [-1.42, -0.67, -2.58], "Si23": [-1.83, -2.4, -0.17], "Si56": [-0.18, -1.95, 2.31], "Si59": [1.94, 0.24, 2.36], "O262": [-0.03, -0.03, -3.15], "O271": [1.88, -1.6, -2.1], "C41": [-2.74, 0.51, 1.73]}}, "change of HSE06's formation energy in a cell of twice the area, eV": 0.0, "higher_forms_without_the_electronic_search": {"r²SCAN": [{"eV_higher": 1.05, "net_spin_moment_mu_B": 0, "new_bonds_angstrom": {"C10–B283": 1.69, "C14–B283": 1.67, "C15–B283": 1.83, "C43–B283": 1.72}, "broken_bonds_angstrom": {"C14–Si25": 2.55}}, {"eV_higher": 1.62, "net_spin_moment_mu_B": 0, "new_bonds_angstrom": {"C10–B283": 1.7, "C14–Si214": 1.96, "C15–B283": 1.73, "C43–B283": 1.72, "O271–B283": 1.51}, "broken_bonds_angstrom": {"Si214–O271": 2.84}}]}}, {"charge": "0", "formation_energy_eV": {"HSE06": 2.36, "HISS": 2.52, "r²SCAN": 2.22}, "in_HSE06": {"net_spin_moment_mu_B": 1, "atoms": [{"atom": "B283", "bonds_angstrom": {"C15": 1.634, "C10": 1.64, "C43": 1.645}, "bond_angles_degrees": [116.2, 118.8, 119.3], "iao_charge": 0.18}, {"atom": "C14", "bonds_angstrom": {"O271": 1.371, "Si18": 1.849, "Si25": 1.87}, "bond_angles_degrees": [107.9, 116.6, 117.1], "iao_charge": -0.34, "iao_charge_in_the_clean_stack": -0.57}], "new_bonds_angstrom": {"C10–B283": 1.64, "C15–B283": 1.63, "C43–B283": 1.65}, "largest_move_of_a_host_atom_angstrom": {"within 5 Å": 0.21, "beyond": 0.06}, "hirshfeld_spins": {"C14": 0.46, "O271": 0.12}, "hyperfine_couplings_MHz": [{"atom": "C14", "isotope": "C-13", "isotropic": 113.5, "principal_values": [56.1, 59.3, 225.3]}, {"atom": "O271", "isotope": "O-17", "isotropic": -40.7, "principal_values": [-79.6, -22.0, -20.5]}, {"atom": "C3", "isotope": "C-13", "isotropic": 19.8, "principal_values": [13.5, 13.8, 32.0]}, {"atom": "Si18", "isotope": "Si-29", "isotropic": 27.5, "principal_values": [22.9, 28.5, 31.1]}], "localised_orbitals": [{"eV": 0.32, "spin": "up", "filling": 1.0, "share_on_the_near_atoms": 0.56, "largest_shares": {"C14": 0.31, "O271": 0.09, "C3": 0.09}}, {"eV": 2.37, "spin": "down", "filling": 0.0, "share_on_the_near_atoms": 0.72, "largest_shares": {"C14": 0.36, "B283": 0.12, "O271": 0.09}}], "included_correction_for_periodic_images_eV": 0.0, "near_atoms_angstrom": {"B283": [0.0, 0.0, 0.0], "C15": [0.61, 1.34, -0.71], "C10": [-1.33, -0.65, -0.71], "C43": [0.25, -0.23, 1.61], "C14": [1.72, -1.64, -0.76], "Si57": [-1.02, 1.01, 2.33], "Si26": [-2.71, 0.52, -0.14], "Si29": [-0.58, 2.74, -0.21], "Si204": [0.51, 1.43, -2.58], "Si30": [2.34, 1.89, -0.1], "Si56": [-0.17, -1.95, 2.31], "Si23": [-1.83, -2.41, -0.18], "Si196": [-1.42, -0.67, -2.59], "Si59": [1.94, 0.24, 2.35], "O271": [1.78, -1.51, -2.12], "O262": [-0.08, 0.02, -3.19], "C41": [-2.74, 0.51, 1.73], "Si18": [3.29, -0.97, -0.05], "Si25": [1.13, -3.29, -0.11]}}, "change of HSE06's formation energy in a cell of twice the area, eV": 0.0, "higher_forms_without_the_electronic_search": {"r²SCAN": [{"eV_higher": 1.09, "net_spin_moment_mu_B": 1, "new_bonds_angstrom": {"C10–B283": 1.7, "C14–Si214": 1.95, "C15–B283": 1.71, "C43–B283": 1.73, "O271–B283": 1.51}, "broken_bonds_angstrom": {"Si214–O271": 2.83}}]}}, {"charge": "−1", "formation_energy_eV": {"HSE06": 3.33, "HISS": 3.88, "r²SCAN": 2.86}, "in_HSE06": {"net_spin_moment_mu_B": 0, "atoms": [{"atom": "B283", "bonds_angstrom": {"C14": 1.739, "C15": 1.749, "C10": 1.75, "C43": 1.753}, "bond_angles_degrees": [106.2, 107.2, 110.2, 110.3, 111.0, 111.9], "iao_charge": 0.06}], "new_bonds_angstrom": {"C10–B283": 1.75, "C14–B283": 1.74, "C15–B283": 1.75, "C43–B283": 1.75}, "largest_move_of_a_host_atom_angstrom": {"within 5 Å": 0.17, "beyond": 0.06}, "included_correction_for_periodic_images_eV": 0.1, "near_atoms_angstrom": {"B283": [0.26, -0.25, -0.12], "C15": [0.65, 1.34, -0.73], "C10": [-1.32, -0.68, -0.74], "C43": [0.27, -0.25, 1.63], "C14": [1.48, -1.4, -0.61], "Si57": [-0.99, 0.98, 2.3], "Si26": [-2.67, 0.5, -0.16], "Si29": [-0.55, 2.71, -0.22], "Si204": [0.53, 1.44, -2.58], "Si30": [2.34, 1.9, -0.11], "O271": [1.71, -1.38, -2.07], "Si23": [-1.83, -2.4, -0.19], "Si56": [-0.16, -1.94, 2.32], "Si196": [-1.43, -0.68, -2.6], "Si59": [1.95, 0.23, 2.36], "O262": [-0.12, 0.06, -3.23], "C41": [-2.72, 0.5, 1.73]}}, "change of HSE06's formation energy in a cell of twice the area, eV": -0.02, "higher_forms_without_the_electronic_search": {"r²SCAN": [{"eV_higher": 1.22, "net_spin_moment_mu_B": 0, "new_bonds_angstrom": {"C10–B283": 1.7, "C14–Si214": 1.91, "C15–B283": 1.71, "C43–B283": 1.8, "O271–B283": 1.47}, "broken_bonds_angstrom": {"Si214–O271": 2.82}}, {"eV_higher": 1.41, "net_spin_moment_mu_B": 0, "new_bonds_angstrom": {"C10–B283": 1.62, "C14–C43": 1.77, "C14–B283": 1.52, "C15–B283": 1.65, "Si18–O271": 1.79}, "broken_bonds_angstrom": {"C14–O271": 2.35}}]}}], "to_add_to_HSE06's_formation_energies_eV": {"with Si from 4H-SiC that is in equilibrium with the element C": -0.55}, "charges_tried_and_not_held": {"r²SCAN": {"−2": "an electron lay in the stack's own empty states, wholly or in part", "−3": "an electron lay in the stack's own empty states, wholly or in part"}}, "agreement_of_the_functionals": {"formation_energies_of_one_sign": "3 of 3"}, "run_times": ["r²SCAN relaxation in our DFT code (282 atoms): 48 s on 16 vCPUs (AMD EPYC).", "search of the defect's forms with the learned potential PET-MAD, 2 runs (282 atoms): 382 to 663 s each on 16 vCPUs (AMD EPYC).", "r²SCAN single point with a search for lower states in our DFT code (282 atoms): 100 s on 16 vCPUs (AMD EPYC).", "r²SCAN rough single points on the proposed forms in our DFT code, 4 runs (282 atoms): 81 to 125 s each on 16 vCPUs (AMD EPYC 9755, Intel Xeon 6975P-C).", "r²SCAN relaxation in our DFT code, 20 runs (282 atoms): 10 to 23 s each on one H100.", "relaxations with a learned potential, and not DFT, 6 runs (282 atoms): 7 to 19 s each on one shared H100.", "r²SCAN single point with a search for lower states in our DFT code, 3 runs (282 atoms): 13 to 15 s each on one H100.", "HSE06 relaxation in our DFT code (282 atoms): 221 s on 16 vCPUs (AMD EPYC).", "HSE06 single point with a search for lower states in our DFT code (282 atoms): 29 s on one H200.", "HSE06 relaxation in our DFT code, 6 runs (282 to 564 atoms): 14 to 55 s each on one H100.", "HSE06 single point with a search for lower states in our DFT code, 7 runs (282 atoms): 34 to 47 s each on one H100.", "HISS single point with a search for lower states in our DFT code, 3 runs (282 atoms): 49 to 69 s each on one H100.", "HISS single point with a search for lower states in our DFT code (282 atoms): 53 s on one H200.", "TASK single point with a search for lower states in our DFT code, 3 runs (282 atoms): 11 to 27 s each on one H100.", "TASK single point with a search for lower states in our DFT code (282 atoms): 84 s on 16 vCPUs (AMD EPYC).", "HSE06 relaxation in our DFT code (564 atoms): 32 s on one H200."]}